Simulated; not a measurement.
{"formula": "RaNiAtO6", "space_group": "C2", "property": "band gap", "method": {"name": "HSE06, without phonons or spin–orbit coupling, but for the values that name the coupling", "program": "dft", "known_error": "In our tests on 44 magnetic insulators of 3d metals, HSE06 missed the measured gap, mostly an edge of absorption, by 0.7 eV on average, and was usually too wide."}, "notes": ["That is with the moments along c, and is only an estimate, since a magnet's band edges may be other states in the two methods.", "The remaining notes are on the crystal's structure and ground state.", "Nearly all the compounds of At and Ra from which the hull is built are copies of like elements' compounds, so a missing competing phase is likelier than usual.", "Spin–orbit coupling, left out unless a result names it, is strong in At. In our r²SCAN tests it raised four astatides' formation energies by 0.2 eV per At atom, lowered KAtF₄'s by as much, and narrowed the astatides' gaps by up to 0.9 eV.", "r²SCAN+U can choose the wrong magnetic order, or give one to a crystal that really has none."], "caution": "The crystal's structure or ground state is in some doubt; see the notes after the results.", "structure": {"cell": {"a": 5.35, "b": 8.942, "c": 6.034, "beta": 91.74}, "sites": [["Ra", "2a", 0, 0, 0], ["Ni", "2b", 0, 0.6759, 0.5], ["At", "2b", 0, 0.3401, 0.5], ["O", "4c", 0.1185, 0.5197, 0.6811], ["O", "4c", 0.1868, 0.8191, 0.6757], ["O", "4c", 0.1879, 0.2067, 0.7041]], "relaxed_in": "r²SCAN+U (U = 2.4 eV on Ni)", "starting_structure": "a guess, made by putting other elements into another crystal's structure, with its cell estimated from like compounds, by learned potentials and a fit to DFT's volumes"}, "values": {"band_gap_eV": 2.12, "gap_type": "direct", "valence_top_at": "Γ", "conduction_bottom_at": "Γ", "least_direct_gap_eV": 2.12, "band_gap_with_spin_orbit_eV": 2.11, "sizes_of_the_largest_moments_within_atomic_spheres_μB": {"Ni": 0.91}}, "ground_state": {"method": "r²SCAN+U", "program": "dft", "energy_above_hull_meV_per_atom": 69, "band_gap_eV": 0.89, "band_gap_with_spin_orbit_eV": 0.88, "magnetic_order": "ferromagnetic", "kind_of_order_is_decided_in_this_method": false}, "notes_on_the_results": {"notes": ["Both edges belong to the majority spin.", "The gap with spin–orbit coupling is HSE06's, less the 0.01 eV that the coupling takes from the gap in r²SCAN+U on this structure.", "The coupling changes the ground state's gap by at most a third, and on average narrows its direct gaps by under a third of the least one, so the bands are taken not to be inverted by it.", "The remaining notes are on the crystal's structure and ground state.", "The crystal's relaxation began in space group P312 with 9 atoms in the primitive cell, and didn't keep that symmetry.", "The magnetic order is undecided, since the lowest states are too close to rank with confidence.", "The gap depends on the order: in r²SCAN+U and on the same k-points, another state, with opposed spins and no net moment, has a gap that is 0.10 eV wider."]}, "run_times": {"this_property": ["HSE06 single point with band energies (9 atoms, 48 k-points, bands at 3 k-points, spin-polarised): 39 s on 16 vCPUs (Intel Xeon)."]}}